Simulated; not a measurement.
{"formula": "Zr4Re2N", "space_group": "Fd-3m", "property": "optical response and colour of a metal", "method": {"name": "r²SCAN", "program": "dft", "known_error": "In our tests on 21 metals, its reflectance near 633 nm missed the measured one by 4 percentage points in the median, but by 19 to 28 in copper, TiN and AuAl₂, and in an earlier test by 38 in VN."}, "notes": ["The spectrum is that of independent particles, without local fields or spin–orbit coupling. The free electrons' damping isn't calculated, but taken as 0.1 eV. The transitions between bands are smeared by 0.1 eV, and their lifetimes, which would smooth peaks and dips, are left out.", "A reflectance is a flat surface's at normal incidence, and the colour is that of its mirror reflection in daylight. They and ε are means over polarisations. The film is free-standing and has that mean ε, and the sunlight is AM1.5G. The sphere is far smaller than the wavelength, and a value for a range is a mean over photon energy.", "The lowest plasmon is taken as the first energy at which ε₁ rises through zero with an ε₂ under 2, or under 5 if that zero is sharp. The strongest peak of energy loss can lie far higher. Over 8 eV ε₁ often grazes zero, so the plasmon can be many eV wide, and another zero could have counted. Its energy hasn't been tested against measurement."], "structure": {"origin_choice": 2, "cell": {"a": 12.42}, "sites": [["Zr", "16c", 0, 0, 0], ["Zr", "48f", 0.4396, 0.125, 0.125], ["Re", "32e", 0.2078, 0.2078, 0.2078], ["N", "16d", 0.5, 0.5, 0.5]], "relaxed_in": "r²SCAN", "starting_structure": "a calculated one from the Materials Project"}, "values": {"unscreened_plasma_energy_of_free_electrons_eV": 2.3, "lowest_plasmon_eV": 20.17, "interband_onset_eV": null, "reflectance_percent": {"450 nm": 54, "550 nm": 59, "633 nm": 60, "650 nm": 61}, "permittivity_at_633_nm": {"ε1": -0.98, "ε2": 29}, "interband_ε2": {"0.5 eV": 81, "0.75 eV": 60, "1 eV": 47, "1.25 eV": 35, "1.5 eV": 38, "2 eV": 29, "3 eV": 20, "5 eV": 11}, "plasmonic_quality_−ε1/ε2_at_633_nm": 0.03, "colour_CIELAB": {"L*": 81, "a*": 0, "b*": 3, "C*": 3}, "sunlight_absorbed_by_an_opaque_piece_percent": 39, "daylight_through_a_10_nm_film_percent": 16, "absorption_of_a_small_sphere_in_water_um2_per_um3": {"400 to 700 nm": 11, "700 to 1350 nm": 3.5}, "mean_interband_ε2_from_800_to_2500_nm": 48}, "ground_state": {"method": "r²SCAN", "program": "dft", "energy_above_hull_meV_per_atom": 68, "magnetic_order": "none"}, "notes_on_the_results": {"notes": ["The mean ε₁ first rises through zero at 0.22 eV, but with an ε₂ of 189 that is too damped to count as a plasmon. The lowest zero that is sharp, or has little loss, is the plasmon at 20.17 eV.", "The mean ε₂ of the transitions between bands is already over 1 at 0.3 eV, the lowest energy that is looked at, so no onset is given. A clear window, in which it stays under 1 just above the plasmon, is looked for only where the plasmon lies under 5 eV.", "The absorption of a small sphere of it in water has no strong, clear peak between 0.5 and 5 eV, but rises to 44 μm² per μm³ by 5 eV. The sphere's plasmon needs ε₁ near −3.5 and a small ε₂."]}, "run_times": {"this_property": ["r²SCAN single point with independent-particle optics (28 atoms, 5×5×5 k-mesh, 429 bands, k·p interpolation between the k-points): 2.0 min on 4 vCPUs (Intel Xeon)."]}}